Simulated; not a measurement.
{"formula": "Ti6SiBi2", "space_group": "P-62m", "property": "relaxed structure and formation energy", "method": {"name": "r²SCAN", "program": "dft", "known_error": "On compounds other than oxides and halides in our tests, it missed measured formation enthalpies by 0.06 eV per atom and volumes by 1.6% on average. Its competing phases and elements may have used one too. Put on one zero, their energies agreed within 0.13 meV per atom in nine of ten, but about one magnetic run in fifty ended in another state."}, "notes": ["A learned potential took the relaxation's first steps, and DFT finished it. No distortion of lower symmetry was looked for, except any that an order of spins or orbitals brings, so the crystal may be unstable against one.", "The hull is built from a list of measured and predicted phases of these elements, in the same method. Most of those were relaxed by a learned potential and then loosely by DFT, which in a few left the potential's cell as it was.", "In our tests the cohesive energies of 22 transition metals missed by 0.4 eV per atom on average, and a compound carries its elements' errors in proportion.", "Without spin–orbit coupling, which lowers free atoms of Tl, Pb, Bi and Po, the cohesive energy is too high.", "The states at the Fermi level are averaged over about 0.1 eV.", "A label such as Ti1 counts that element's sites, in the structure's order.", "The formation energy is relative to ω-Ti (lower in r²SCAN than its usual form), diamond Si and rhombohedral Bi.", "Our list of phases has no other structure of this formula, so none was compared."], "caution": "Some of these results are doubtful; see the notes after them.", "structure": {"cell": {"a": 7.178, "c": 3.757}, "sites": [["Ti", "3f", 0.3739, 0, 0], ["Ti", "3g", 0.7695, 0, 0.5], ["Si", "1a", 0, 0, 0], ["Bi", "2d", "1/3", "2/3", 0.5]], "relaxed_in": "r²SCAN", "before_relaxation": {"source": "a guess, made by putting other elements into another crystal's structure, and relaxing or resizing it with learned potentials", "space_group": "P-62m", "cell": {"a": 7.192, "c": 3.757}, "sites": [["Ti", "3f", 0.3709, 0, 0], ["Ti", "3g", 0.7718, 0, 0.5], ["Si", "1a", 0, 0, 0], ["Bi", "2d", "1/3", "2/3", 0.5]]}}, "values": {"formation_energy_eV_per_atom": -0.419, "energy_above_hull_meV_per_atom": 0, "cohesive_energy_eV_per_atom": 4.57, "band_gap_eV": 0.0, "states_at_fermi_level_per_eV_per_atom": 0.64, "unenhanced_sommerfeld_coefficient_mJ_per_K2_per_mol_of_atoms": 1.51, "density_g_per_cm3": 7.26, "volume_Å3_per_atom": 18.63, "magnetic_order": "antiferromagnetic", "kind_of_order_is_decided_in_this_method": false, "net_moment_μB_per_formula_unit": 0.0, "formation_energy_with_spin_orbit_eV_per_atom": -0.398, "band_gap_with_spin_orbit_eV": 0.0, "states_at_fermi_level_with_spin_orbit_per_eV_per_atom": 0.63, "dimensions_of_bonding": 3, "is_polar": false, "nearest_neighbours_Å": {"Ti–Si": 2.5, "Ti–Bi": 2.83}, "neighbours": {"Ti1": "1 Si at 2.68 Å, 4 Bi at 2.94 Å and 6 Ti (4 at 3.00 and 2 at 3.40 Å)", "Ti2": "2 Si at 2.50 Å (97° apart), 2 Bi at 2.83 Å and 8 Ti (2 at 2.87, 4 at 3.00 and 2 at 3.40 Å)", "Si": "9 Ti (6 at 2.50 and 3 at 2.68 Å) [tricapped trigonal prism]", "Bi": "9 Ti (3 at 2.83 and 6 at 2.94 Å)"}, "shortest_distances_of_other_pairs_Å": {"Si–Si": 3.76, "Bi–Bi": 3.76}, "lowest_mixture_of_other_formulas": [{"formula": "Ti2Bi", "space_group": "I4/mmm", "share_of_atoms": 0.556, "formation_energy_eV_per_atom": -0.248, "structure_is_from": "the Materials Project"}, {"formula": "Ti5Si3", "space_group": "P6_3/mcm", "share_of_atoms": 0.296, "formation_energy_eV_per_atom": -0.802, "structure_is_from": "the Materials Project"}, {"formula": "Ti3Bi", "space_group": "C2/m", "share_of_atoms": 0.148, "formation_energy_eV_per_atom": -0.189, "structure_is_from": "our own calculations"}], "energy_above_that_mixture_meV_per_atom": -16}, "notes_on_the_results": {"notes": ["The values with spin–orbit coupling rest on a further run, with no atom moved and the spins started along c. All the others leave it out. In our tests on four compounds of Pb, formation energies lay 0.12 eV per atom below measured enthalpies on average without the coupling, and 0.03 below with it. The coupling's change in the states at the Fermi level is only rough, above all near a band's edge, since its tetrahedra aren't corrected for the bands' curvature.", "The relaxed crystal is itself among the listed phases, one built by analogy with a form of Ti₆Sn₂Si.", "The magnetic order is undecided, since the lowest states are too close to rank with confidence. Only some starts reach its moments, and DFT often gives such a metal moments that the real one lacks, so this one's may not be real."]}, "run_times": {"relaxation_and_ground_state": ["The learned potential PET-MAD, first guess at the structure, which DFT may not use (9 atoms): 15 s on 4 vCPUs (Intel Xeon).", "r²SCAN single point, 10 runs: from 10 s (9 atoms, 250 k-points, light settings) to 52 s (18 atoms, 5×5×5 k-mesh, spin-polarised, light settings) on 4 vCPUs (AMD EPYC), summing to 4.5 min.", "r²SCAN single point, 4 runs (18 atoms, spin-polarised): from 36 s (180 k-points, light settings) to 2.2 min (384 k-points) on 16 vCPUs (AMD EPYC), summing to 4.2 min.", "r²SCAN relaxation, 2 runs (9 atoms, 270 k-points, spin-polarised, 6 steps): 25 to 42 s each on 16 vCPUs (AMD EPYC).", "r²SCAN single point with band energies (18 atoms, 384 k-points, bands at 153 k-points, spin-polarised): 3.0 min on 16 vCPUs (AMD EPYC).", "r²SCAN single point with density of states (18 atoms, 4×4×4 k-mesh, 8×8×8 k-mesh for the density of states, spin-polarised): 52 s on 16 vCPUs (AMD EPYC).", "r²SCAN+SOC single point with density of states (18 atoms, 4×4×4 k-mesh, 8×8×8 k-mesh for the density of states): 9.7 min on 16 vCPUs (AMD EPYC).", "Together these used 5.4 vCPU-hours."]}}